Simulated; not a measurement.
{"formula": "Gd2MgIrO6", "space_group": "P2_1/c", "property": "refractive index and optical absorption", "method": {"name": "r²SCAN by independent particles, moved to HSE06's gap, without excitons, local fields, phonons or spin–orbit coupling", "program": "dft"}, "notes": ["Coordinates of k are in the reciprocal axes of the conventional cell.", "The remaining notes are on the crystal's structure and ground state.", "The ground state's two gaps alone don't show whether spin–orbit coupling has inverted the bands.", "The magnetic orders were compared without spin–orbit coupling, which is strong on Ir, and can change which is lowest.", "r²SCAN can choose the wrong magnetic order, or give one to a crystal that really has none."], "caution": "Some of these results are doubtful; see the notes after them.", "values": {"refractive_index_at_589_nm": null, "onset_of_direct_absorption_at_1_per_μm_eV": null}, "structure": {"cell": {"a": 5.354, "b": 5.706, "c": 9.354, "beta": 125.04}, "sites": [["Gd", "4e", 0.2704, 0.0707, 0.7475], ["Mg", "2a", 0, 0, 0], ["Ir", "2d", 0.5, 0, 0.5], ["O", "4e", 0.1426, 0.0354, 0.2529], ["O", "4e", 0.2466, 0.6988, 0.0569], ["O", "4e", 0.3719, 0.2024, 0.0562]], "relaxed_in": "r²SCAN", "starting_structure": "a calculated one from the Materials Project"}, "ground_state": {"method": "r²SCAN", "program": "dft", "energy_above_hull_meV_per_atom": 13, "magnetic_order": "ferrimagnetic", "kind_of_order_is_decided_in_this_method": false}, "notes_on_the_results": {"notes": ["The unshifted direct gap is under 0.15 eV. The dipoles grow as one over that gap, and a shift doesn't shrink them, so the absorption near the edge can be far too high. So none of the figures in these notes is given as a value.", "Optical spectrum by independent particles, in the DFT code with r²SCAN, without excitons, local fields, phonons or spin–orbit coupling. Every transition is moved up by 1.28 eV, which makes the least direct gap 1.40 eV, as in HSE06. The band gap in HSE06 is 1.36 eV, and without phonons nothing is absorbed between the two.", "The transition across r²SCAN's least direct gap, at a point near k = (0.5, 0.4, −1), is forbidden or nearly so: its Kane energy 2|p|²/m is under 0.01 eV. No transition at that point up to 3.0 eV higher has a mean Kane energy of 1 eV. But absorption is strong just above that gap, from transitions at other k-points, so this one doesn't describe the edge, which is given no Kane energy.", "Averaged over polarisations, absorption reaches 1 per μm (10⁴ cm⁻¹) at 1.42 eV, which is 0.06 eV above the band gap of 1.36 eV, and 10 per μm at 1.47 eV. At 589 nm (2.10 eV) it is 14 per μm.", "The polarisations' onsets lie close together: their spread, from where one reaches 1 per μm to where all do, is 0.07 eV.", "Up to 8 eV, the mean ε₂ has peaks of 8.9 at 1.7 eV, 2.6 at 3.8 eV, 1.8 at 4.9 eV and 5.9 at 7.3 eV.", "With the ions held, the mean permittivity is 6.43 in the static limit, for a long-wave index of 2.54 and a birefringence of 0.292. At 589 nm the mean refractive index is 1.06 (0.82 at 16° from c, 0.91 along b and 1.49 at 19° from a), with a birefringence of 0.671. That photon's energy lies above the direct gap, so the index there is the real part of a complex one, and can change fast with the wavelength. The mean index rises by 0.0974 from 656 to 486 nm, for an Abbe number of 0.6, which doesn't count, since the crystal absorbs at or near those wavelengths.", "Sunlight (AM1.5G) offers 34.3 mA/cm² above the band gap of 1.36 eV, of which a film 500 nm thick on a mirror, with no reflection at its front, absorbs 24.5. With only the radiative loss of a perfect absorber with that gap, the film's efficiency would be 23.8%.", "The shift exceeds the gap that it corrects, so the strength of the absorption near the edge is uncertain. In a magnet one shift for all transitions is crude, and those within an ion's own shell, which colour many such crystals, are missing. If p, d or f levels of Ir form a band edge, spin–orbit coupling mixes them, which can brighten a weak or forbidden transition, though not one that parity forbids. r²SCAN misplaces the f levels of Gd, so the transitions from or to them are unreliable.", "HSE06 can hold up moments and open a false gap in a compound of a 4d or 5d metal that is really a metal, as many ruthenates and molybdates are.", "The remaining notes are on the crystal's structure and ground state.", "The magnetic order is undecided, since the lowest states are too close to rank with confidence.", "The gap depends on the order: in r²SCAN and on the same k-points, another state, with opposed spins and no net moment, has a gap that is 0.19 eV wider.", "Without a U, the gap in r²SCAN of a compound with moments on an open d shell can be several times too narrow."], "on_the_method": {"known_error": "Our tests don't cover a spectrum that fails its checks."}}, "run_times": {"this_property": ["HSE06 single point with band energies (20 atoms, 36 k-points, bands at 11 k-points, spin-polarised): 91 s on 16 vCPUs (AMD EPYC).", "r²SCAN single point with independent-particle optics, 2 runs (20 atoms, 192 k-points, spin-polarised): 95 s (1 k-point for the optics, 81 empty bands) and 27 min (112 empty bands) on 16 vCPUs (AMD EPYC).", "Together these used 8.0 vCPU-hours."]}}